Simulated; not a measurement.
{"formula": "Cd3ZnS4", "space_group": "P-43m", "property": "infrared spectrum", "method": {"name": "r²SCAN, from the harmonic vibrations at Γ and the Born charges", "program": "dft", "known_error": "In our tests of r²SCAN on 200 measured infrared and Raman lines of 41 crystals, half of the frequencies were within 1.6% and nine in ten within 7%, soft ones worst, but no intensity was compared with a measurement."}, "notes": ["By symmetry, the optical modes are A1 + E, seen in Raman spectra alone; 4T2, seen in both Raman and infrared spectra; and 2T1, seen in neither.", "Only a few kinds of bond are examined in naming a mode's motion, so it may also stretch others.", "The lines are at their harmonic, transverse frequencies. Stability away from Γ wasn't calculated. Intensities are areas, averaged over directions and for a mole of the formula as it's written. A relative one has the largest as 100, and is null where symmetry forbids the line. Only the main shares of the kinetic energy are given.", "The remaining notes are on the crystal's structure and ground state.", "The gap in r²SCAN is typically 20 to 30% too narrow, by our tests."], "structure": {"cell": {"a": 5.753}, "sites": [["Cd", "3c", 0, 0.5, 0.5], ["Zn", "1a", 0, 0, 0], ["S", "4e", 0.2365, 0.2365, 0.2365]], "relaxed_in": "r²SCAN", "starting_structure": "a calculated one from the Materials Project"}, "values": {"infrared_active_lines": 4, "strongest_line_cm-1": 237, "its_intensity_km_per_mol": 2146, "total_intensity_km_per_mol": 2250, "highest_polar_longitudinal_frequency_cm-1": 307, "lines": [{"frequency_cm-1": 55, "symmetry": "T1", "relative_intensity": null, "raman_active": false, "kinetic_energy": "Cd 87%"}, {"frequency_cm-1": 68, "symmetry": "T2", "relative_intensity": 0, "raman_active": true, "kinetic_energy": "Cd 57%, Zn 31%"}, {"frequency_cm-1": 165, "symmetry": "T2", "relative_intensity": 0, "raman_active": true, "kinetic_energy": "Cd 60%, Zn 37%"}, {"frequency_cm-1": 237, "symmetry": "T2", "relative_intensity": 100, "raman_active": true, "kinetic_energy": "S 75%, Cd 16%"}, {"frequency_cm-1": 278, "symmetry": "T2", "relative_intensity": 4, "raman_active": true, "kinetic_energy": "S 86%", "motion": "stretches Zn–S"}, {"frequency_cm-1": 278, "symmetry": "T1", "relative_intensity": null, "raman_active": false, "kinetic_energy": "S 87%"}, {"frequency_cm-1": 294, "symmetry": "E", "relative_intensity": null, "raman_active": true, "kinetic_energy": "S 100%"}, {"frequency_cm-1": 299, "symmetry": "A1", "relative_intensity": null, "raman_active": true, "kinetic_energy": "S 100%", "motion": "stretches Zn–S"}]}, "ground_state": {"method": "r²SCAN", "program": "dft", "energy_above_hull_meV_per_atom": 13, "magnetic_order": "none"}, "notes_on_the_results": {"notes": ["The Born charges, as means over directions and each element's atoms, are 2.18 for Cd, 2.07 for Zn and −2.15 for S. A flat surface's strongest phonon polariton, at which the permittivity is −1, lies at 298 cm⁻¹."]}, "run_times": {"this_property": ["r²SCAN DFPT Γ-point phonons, permittivity and Born charges with their ground state (8 atoms, 5×5×5 k-mesh, further k-points of its own for the field's response): 21 s on 16 vCPUs (AMD EPYC)."]}}